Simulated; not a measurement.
{"formula": "LiPdAlF6", "space_group": "P-31c", "property": "effective masses", "method": {"name": "r²SCAN without spin–orbit coupling or phonons, as the bare bands' conductivity masses, averaged over each edge's carriers at 300 K", "program": "The DFT code and BoltzTraP2 26.3.1", "known_error": "We have no test on magnets or on bands as narrow as its electrons' and holes', whose masses depend strongly on the functional, and whose real carriers often hop as small polarons."}, "notes": ["A carrier's mass is the harmonic mean over directions.", "The distance to the next band is the least at one k-point, among the states within 0.1 eV of the edge.", "The moments are held in their order, which a real crystal may have lost at 300 K. Another order, even of nearly the same energy, can halve or double a heavy mass.", "Values are capped at 50 mₑ. A heavier mass is only rough, and the interpolation's noise can make it far too light.", "Coordinates of k are in the reciprocal axes of the conventional cell.", "The remaining notes are on the crystal's structure and ground state.", "r²SCAN can choose the wrong magnetic order, or give one to a crystal that really has none."], "caution": "Some of these results are doubtful; see the notes after them.", "values": {"electron_mass_mₑ": "over 50", "electron_masses_by_direction_mₑ": {"in the ab plane": "over 50", "along c": "over 50"}, "electron_density_of_states_mass_mₑ": 47, "effective_density_of_conduction_states_at_300_K_per_cm3": 8e+21, "conduction_bottom_at": "near k = (0.38, −0.19, 0.3)", "distance_to_the_next_conduction_band_of_its_spin_eV": 0.0, "hole_mass_mₑ": "over 50", "hole_masses_by_direction_mₑ": {"in the ab plane": "over 50", "along c": "over 50"}, "hole_density_of_states_mass_mₑ": 48, "effective_density_of_valence_states_at_300_K_per_cm3": 8.4e+21, "valence_top_at": "M", "distance_to_the_next_valence_band_of_its_spin_eV": 0.0}, "structure": {"cell": {"a": 4.974, "c": 9.133}, "sites": [["Li", "2c", "1/3", "2/3", 0.25], ["Pd", "2b", 0, 0, 0], ["Al", "2d", "2/3", "1/3", 0.25], ["F", "12i", 0.0265, 0.372, 0.639]], "relaxed_in": "r²SCAN", "starting_structure": "a calculated one from the Materials Project"}, "ground_state": {"method": "r²SCAN", "program": "dft", "energy_above_hull_meV_per_atom": 0, "magnetic_order": "antiferromagnetic"}, "notes_on_the_results": {"notes": ["Electrons, whose edge lies at a point near k = (0.38, −0.19, 0.3): 91 mₑ in the ab plane and 140 along c, with a harmonic mean of 100. Their density-of-states mass, with all bands and valleys, is 46.7 mₑ. At the edge's own wavevector, the next band of its spin lies 0.05 eV higher. Among the states within 0.1 eV of the edge, that vertical distance falls to zero.", "The valence band comes within 0.02 eV of its top at a point near k = (0.38, −0.19, 0.3) too.", "Holes, whose edge lies at M: 110 mₑ in the ab plane and 70 along c, with a harmonic mean of 94. Their band comes within 0.02 eV of that edge at a point near k = (0.38, −0.19, 0.3), where the gap counts as direct. Their density-of-states mass, with all bands and valleys, is 48.3 mₑ. At the edge's own wavevector, the next band of its spin lies 0.02 eV lower. Among the states within 0.1 eV of the edge, that vertical distance falls to zero.", "HSE06 puts the conduction bottom at L, so the electrons' masses may differ from these.", "HSE06 puts the valence top at L, so the holes' masses may differ from these.", "The gap of these bands, 2.68 eV, is well under HSE06's, 4.51, so their edges may be other states than the real ones, or have other shapes.", "The remaining notes are on the crystal's structure and ground state.", "Without a U, the gap in r²SCAN of a compound with moments on an open d shell can be several times too narrow."]}, "run_times": {"this_property": ["r²SCAN single point with band energies, 5 runs (18 atoms, 256 k-points, spin-polarised): from 9 s (bands at 1 k-point) to 31 s (bands at 320 k-points) on 16 vCPUs (AMD EPYC), summing to 98 s.", "BoltzTraP2, band interpolation and Boltzmann transport (18 atoms, 14 bands, 58 irreducible k-points): 7 s on 4 vCPUs (Intel Xeon).", "Together these used 27 vCPU-minutes."]}}